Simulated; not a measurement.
{"material": "amorphous SiO₂/largely crystalline HfO₂ with an oxide layer of 50% Tb and 50% Zr", "family": "dipole layers between amorphous silica and largely crystalline hafnia", "design": {"dopant": "Zr", "codopant": "Tb", "share": 50}, "added_cations_1e14_per_cm2": {"Tb": 3.63, "Zr": 3.63}, "method": "Learned potentials made this structure. NEP89 quenched the two films, and PET-MAD relaxed them, and then, with every mass set to 25 u, melted the middle of the stack at 5000 K, held it at 3200 K for 4.5 ps, cooled it to 1400 K in 9 ps and then to 100 K, and relaxed it. r²SCAN in our DFT code at 500 eV (PAW, Γ point, dipole correction) then relaxed it for up to 12 steps, towards 0.12 eV/Å. Atoms tagged 0 stayed where the potentials put them, and those tagged 2 moved as one body. The undoped stacks' and crystalline oxides' values were calculated beforehand in our DFT code, with the same PAW files. A threshold shift is the vacuum step of a blank, which is the same stack with a layer of HfO₂, less this stack's. The learned potential is poor for open 4f shells, so it melted Y in place of Tb, and only the DFT relaxation tells the two apart. There Tb is trivalent, with its 4f electrons held in the core, so their levels are left out of the gap.", "check_against_measurements": "This method missed its check: for six elements, differences between mean shifts were 0.32 V off, where 0.25 was allowed and predicting no change gives 0.44. That supports a large change's direction, and not its size. The other quantities are unchecked. No measured shift was compared for Tb. No measured shift was compared for Zr.", "limits": "There is no silicon channel, gate metal or fixed charge, and the layer was put at the interface by hand. The potentials have no explicit long-range electrostatics. PET-MAD's energies favour large dipoles more than r²SCAN's do, so it probably exaggerates differences between layers. The slab's free faces can set its gap. The melt's height is fixed by an assumed volume for each oxide, which the added thickness mostly repeats.", "note": "This is one small glass. Its step scatters from glass to glass by 0.6 to 1.2 V, depending on the layer, so only the mean of many is a prediction. A state's shares are as our DFT code divides it among the atoms, and another division would give other shares.", "caution": "Some of these results are doubtful; see the notes after them.", "zero_of_the_shifts": "The blank only adds HfO₂ to HfO₂, which should shift nothing, yet its vacuum step lies 0.26 ± 0.05 V from that of the stack with no layer, for an unknown cause. So the zero of these shifts is unsure by about that much, and those from the blank were mostly more negative than the measured ones.", "threshold_shift_of_all_cells_V": {"mean": -0.348, "standard_error": 0.06, "cells": 125, "mean_from_the_stack_with_no_layer": -0.085}, "r2SCAN": {"vacuum_step_hafnia_less_silica_eV": -1.496, "slab_gap_eV": 4.347, "highest_filled_state_shares": {"O": 0.94, "Si": 0.0, "Hf": 0.05, "Tb": 0.0, "Zr": 0.0}, "lowest_empty_state_shares": {"O": 0.42, "Si": 0.0, "Hf": 0.57, "Tb": 0.0, "Zr": 0.0}, "threshold_shift_V": 0.22, "largest_force_left_eV_per_angstrom": 0.033, "dopants": {"Tb": {"effective_coordination_number": 5.85, "oxygen_bond_angstrom": 2.292, "share_of_its_oxygens_on_Si": 0.36, "share_of_its_oxygens_on_Hf": 0.77}, "Zr": {"effective_coordination_number": 4.79, "oxygen_bond_angstrom": 2.049, "share_of_its_oxygens_on_Si": 0.26, "share_of_its_oxygens_on_Hf": 0.63}}, "Si_O_Si_bridges": 42, "oxygens_on_one_Si": 12, "O_O_bonds": 0}, "structure_from_the_learned_potentials": {"cell_angstrom": [10.5, 10.5, 29.0], "elements": "O O O O O O Si O Si Si Si O O O O O Si Si Si O O O O O O Si Si Si O O O Si O O O O Si O O O O Si O O O O Si Si O O Si Si O O Si O O O O O Si Si Si Si O O O Si O O O Si O O Hf O O Hf Hf Hf O O O Hf O O O O Hf O O O Hf O O Hf O O O O Hf O Hf O O Hf O O O O O O Hf Hf Hf O Hf Hf O O O Hf Hf O Hf O O O Hf O Hf O O O O O O O O Hf Hf O O Hf Tb O Zr O O Zr Zr O O Tb Tb O O O O O O Zr O Tb O O", "tags": "0100011001001011101011011001110111101000011011110111000011000001101010102222111211211221221221212221112212222111221111111222111212112121212222111111111111111111111111", "positions_angstrom": [[2.609, 7.785, 8.227], [5.936, 5.902, 11.343], [5.663, 5.964, 8.444], [4.306, 8.141, 6.278], [8.296, 1.01, 6.115], [6.565, 8.589, 11.643], [9.053, 3.166, 10.989], [8.242, 5.737, 7.439], [5.286, 4.387, 8.378], [9.249, 7.154, 13.278], [10.488, 8.053, 6.393], [6.395, 3.799, 7.368], [4.905, 2.414, 15.0], [2.153, 3.563, 5.659], [2.148, 4.916, 13.403], [10.447, 7.846, 12.47], [0.702, 8.952, 11.586], [8.825, 5.439, 5.952], [1.277, 7.389, 9.027], [3.838, 4.085, 7.716], [3.897, 1.427, 9.134], [4.261, 9.518, 12.295], [0.274, 1.742, 5.948], [5.267, 3.806, 9.88], [6.216, 0.516, 13.081], [6.728, 1.001, 6.445], [0.624, 3.317, 6.193], [2.711, 1.969, 10.132], [7.669, 7.052, 9.718], [10.187, 9.92, 10.738], [6.477, 1.127, 8.073], [5.263, 0.559, 9.033], [2.298, 3.508, 9.782], [5.856, 0.341, 10.521], [6.999, 3.807, 15.048], [6.797, 8.0, 7.463], [0.965, 4.228, 9.263], [1.538, 8.068, 5.875], [9.853, 0.628, 8.143], [2.889, 5.972, 6.203], [6.051, 10.086, 6.022], [3.098, 9.377, 13.417], [1.332, 1.15, 9.784], [4.785, 4.361, 5.299], [5.811, 3.446, 12.445], [1.183, 5.806, 9.241], [5.471, 3.851, 15.689], [10.284, 0.693, 9.715], [9.567, 6.902, 5.655], [10.315, 4.0, 10.428], [5.739, 9.98, 11.883], [7.046, 7.106, 11.217], [9.976, 4.324, 5.623], [4.895, 9.647, 8.343], [7.15, 6.618, 8.256], [6.222, 2.207, 5.462], [1.464, 8.126, 10.431], [8.956, 2.952, 12.653], [7.487, 4.775, 5.19], [0.604, 3.731, 7.747], [3.409, 4.463, 6.182], [5.507, 8.925, 7.025], [6.265, 3.812, 5.748], [6.182, 4.31, 11.117], [1.719, 9.725, 12.595], [0.049, 7.833, 8.044], [3.145, 1.938, 11.658], [2.859, 7.511, 6.643], [8.206, 6.606, 12.191], [9.984, 9.557, 6.044], [7.7, 3.969, 10.644], [9.77, 0.587, 6.536], [8.95, 3.599, 21.796], [1.957, 8.85, 21.803], [7.201, 10.264, 22.282], [3.701, 1.204, 23.811], [10.492, 5.218, 20.252], [0.901, 8.777, 16.858], [2.258, 3.068, 19.63], [5.452, 2.351, 23.384], [1.453, 7.656, 18.616], [5.74, 0.807, 17.179], [3.706, 8.896, 23.762], [7.197, 2.411, 13.613], [1.867, 4.671, 18.517], [1.954, 6.128, 21.994], [7.203, 6.455, 23.806], [3.44, 6.851, 16.828], [7.202, 5.014, 22.28], [1.953, 3.601, 21.799], [1.644, 2.344, 17.631], [5.456, 3.597, 21.798], [3.702, 10.263, 22.285], [6.725, 2.239, 19.489], [8.952, 8.848, 21.8], [5.443, 0.643, 19.153], [0.204, 6.455, 23.808], [5.451, 0.877, 21.996], [7.203, 1.206, 23.806], [6.905, 10.011, 20.157], [3.039, 6.294, 18.753], [1.248, 4.786, 15.852], [8.952, 2.352, 23.381], [3.704, 3.646, 23.756], [0.332, 9.936, 20.152], [1.955, 7.6, 23.386], [1.953, 0.878, 21.995], [0.202, 1.206, 23.809], [3.704, 6.453, 23.806], [5.768, 3.74, 17.301], [9.474, 8.55, 17.318], [0.866, 7.358, 15.569], [0.203, 10.265, 22.284], [3.703, 5.014, 22.28], [8.862, 5.649, 19.362], [3.704, 4.721, 20.15], [5.755, 7.844, 19.927], [0.278, 3.953, 17.325], [8.923, 3.634, 18.542], [5.517, 8.842, 18.263], [1.862, 2.341, 14.514], [5.453, 7.6, 23.382], [1.953, 2.351, 23.384], [0.202, 8.896, 23.759], [5.517, 3.954, 19.385], [8.8, 0.9, 18.534], [7.164, 4.839, 20.188], [8.952, 0.875, 21.994], [2.182, 9.241, 19.658], [5.451, 8.849, 21.797], [5.572, 0.254, 15.241], [7.758, 7.387, 19.59], [5.453, 6.126, 21.991], [0.439, 2.314, 20.029], [7.2, 8.897, 23.756], [4.131, 2.319, 19.292], [7.203, 3.648, 23.758], [3.82, 10.343, 20.169], [0.2, 3.648, 23.755], [0.202, 5.016, 22.281], [8.953, 7.6, 23.385], [8.954, 6.127, 21.994], [2.347, 10.008, 17.731], [9.028, 2.248, 19.972], [0.232, 3.845, 14.127], [0.626, 10.421, 15.745], [5.442, 7.431, 16.768], [4.452, 4.986, 15.164], [9.169, 1.706, 10.343], [2.065, 1.094, 16.055], [9.003, 6.967, 15.997], [7.44, 1.146, 15.137], [3.632, 7.702, 20.056], [7.795, 2.241, 17.018], [3.506, 3.196, 13.313], [9.677, 3.02, 15.938], [5.696, 8.84, 15.427], [3.486, 10.463, 14.659], [5.226, 6.174, 18.702], [9.728, 5.77, 17.542], [9.622, 5.834, 14.19], [2.508, 6.182, 14.942], [3.075, 7.881, 14.008], [8.889, 9.323, 19.332], [8.633, 8.135, 14.391], [7.157, 6.522, 16.525]]}, "structure_after_r2SCAN": {"cell_angstrom": [10.5, 10.5, 29.0], "elements": "O O O O O O Si O Si Si Si O O O O O Si Si Si O O O O O O Si Si Si O O O Si O O O O Si O O O O Si O O O O Si Si O O Si Si O O Si O O O O O Si Si Si Si O O O Si O O O Si O O Hf O O Hf Hf Hf O O O Hf O O O O Hf O O O Hf O O Hf O O O O Hf O Hf O O Hf O O O O O O Hf Hf Hf O Hf Hf O O O Hf Hf O Hf O O O Hf O Hf O O O O O O O O Hf Hf O O Hf Tb O Zr O O Zr Zr O O Tb Tb O O O O O O Zr O Tb O O", "tags": "0100011001001011101011011001110111101000011011110111000011000001101010102222111211211221221221212221112212222111221111111222111212112121212222111111111111111111111111", "positions_angstrom": [[2.609, 7.785, 8.227], [5.959, 5.854, 11.347], [5.663, 5.964, 8.444], [4.306, 8.141, 6.278], [8.296, 1.01, 6.115], [6.599, 8.548, 11.61], [9.085, 3.166, 10.947], [8.242, 5.737, 7.439], [5.286, 4.387, 8.378], [9.306, 7.098, 13.23], [10.488, 8.053, 6.393], [6.395, 3.799, 7.368], [5.027, 2.278, 14.943], [2.153, 3.563, 5.659], [2.253, 4.833, 13.294], [10.46, 7.823, 12.401], [0.73, 8.951, 11.57], [8.825, 5.439, 5.952], [1.28, 7.387, 9.02], [3.838, 4.085, 7.716], [3.905, 1.428, 9.087], [4.279, 9.483, 12.184], [0.274, 1.742, 5.948], [5.29, 3.778, 9.867], [6.272, 0.433, 13.03], [6.728, 1.001, 6.445], [0.624, 3.317, 6.193], [2.724, 1.954, 10.092], [7.69, 7.017, 9.716], [10.21, 9.937, 10.75], [6.477, 1.127, 8.073], [5.267, 0.558, 9.018], [2.326, 3.504, 9.776], [5.886, 0.334, 10.489], [7.1, 3.696, 14.966], [6.797, 8.0, 7.463], [0.996, 4.228, 9.253], [1.538, 8.068, 5.875], [9.853, 0.628, 8.143], [2.889, 5.972, 6.203], [6.051, 10.086, 6.022], [3.164, 9.315, 13.347], [1.338, 1.153, 9.742], [4.785, 4.361, 5.299], [5.905, 3.356, 12.392], [1.203, 5.807, 9.239], [5.575, 3.725, 15.605], [10.294, 0.69, 9.703], [9.567, 6.902, 5.655], [10.362, 3.989, 10.427], [5.769, 9.935, 11.821], [7.068, 7.057, 11.212], [9.976, 4.324, 5.623], [4.895, 9.647, 8.343], [7.15, 6.618, 8.256], [6.222, 2.207, 5.462], [1.489, 8.145, 10.407], [9.01, 2.922, 12.597], [7.487, 4.775, 5.19], [0.604, 3.731, 7.747], [3.409, 4.463, 6.182], [5.507, 8.925, 7.025], [6.265, 3.812, 5.748], [6.228, 4.27, 11.09], [1.752, 9.686, 12.597], [0.049, 7.833, 8.044], [3.166, 1.858, 11.609], [2.859, 7.511, 6.643], [8.224, 6.553, 12.185], [9.984, 9.557, 6.044], [7.745, 3.98, 10.585], [9.77, 0.587, 6.536], [9.142, 3.484, 21.692], [2.149, 8.735, 21.699], [7.392, 10.149, 22.177], [3.892, 1.089, 23.706], [10.688, 5.112, 20.146], [1.069, 8.682, 16.757], [2.432, 2.978, 19.528], [5.644, 2.236, 23.28], [1.649, 7.551, 18.494], [5.893, 0.687, 17.099], [3.898, 8.78, 23.657], [7.287, 2.303, 13.544], [2.048, 4.569, 18.399], [2.146, 6.013, 21.889], [7.395, 6.34, 23.701], [3.622, 6.721, 16.707], [7.394, 4.898, 22.176], [2.145, 3.485, 21.695], [1.808, 2.258, 17.539], [5.647, 3.482, 21.693], [3.894, 10.148, 22.181], [6.904, 2.147, 19.342], [9.144, 8.733, 21.695], [5.616, 0.551, 19.067], [0.396, 6.339, 23.704], [5.643, 0.761, 21.892], [7.395, 1.09, 23.702], [7.083, 9.923, 20.058], [3.216, 6.182, 18.635], [1.372, 4.718, 15.738], [9.143, 2.236, 23.277], [3.896, 3.531, 23.651], [0.532, 9.819, 20.05], [2.146, 7.484, 23.281], [2.145, 0.763, 21.891], [0.394, 1.091, 23.704], [3.896, 6.338, 23.702], [5.871, 3.639, 17.212], [9.655, 8.44, 17.235], [1.012, 7.27, 15.474], [0.394, 10.15, 22.18], [3.895, 4.898, 22.175], [9.047, 5.546, 19.276], [3.873, 4.622, 20.053], [5.93, 7.727, 19.828], [0.441, 3.859, 17.211], [9.116, 3.538, 18.452], [5.702, 8.72, 18.162], [1.974, 2.264, 14.458], [5.645, 7.485, 23.277], [2.144, 2.236, 23.279], [0.394, 8.781, 23.655], [5.684, 3.861, 19.294], [8.99, 0.805, 18.448], [7.352, 4.715, 20.085], [9.144, 0.76, 21.889], [2.375, 9.12, 19.55], [5.643, 8.733, 21.692], [5.709, 0.136, 15.17], [7.925, 7.275, 19.509], [5.645, 6.01, 21.887], [0.625, 2.198, 19.944], [7.392, 8.782, 23.652], [4.3, 2.211, 19.223], [7.394, 3.533, 23.653], [4.014, 10.213, 20.07], [0.392, 3.532, 23.65], [0.394, 4.9, 22.177], [9.145, 7.485, 23.28], [9.145, 6.012, 21.89], [2.528, 9.918, 17.624], [9.217, 2.154, 19.877], [0.34, 3.759, 14.007], [0.766, 10.321, 15.659], [5.618, 7.322, 16.668], [4.547, 4.824, 15.03], [9.172, 1.707, 10.304], [2.203, 0.998, 15.976], [9.172, 6.866, 15.933], [7.575, 1.035, 15.047], [3.81, 7.584, 19.947], [7.93, 2.148, 16.947], [3.619, 3.108, 13.256], [9.813, 2.93, 15.845], [5.82, 8.72, 15.318], [3.604, 10.371, 14.584], [5.404, 6.057, 18.612], [9.911, 5.675, 17.467], [9.738, 5.775, 14.11], [2.642, 6.088, 14.827], [3.178, 7.806, 13.905], [9.072, 9.223, 19.24], [8.721, 8.061, 14.373], [7.328, 6.408, 16.459]]}, "notes_on_the_results": {"known_limit": "Where our DFT code holds a lanthanide's 4f shell in the core, it uses pslibrary's PAW files with an added f projector. That projector was set by agreement with VASP, so a repeat in VASP isn't wholly independent. "}, "run_times": ["melt and quench of 2 cells with the learned potential PET-MAD, 64 runs (166 atoms): 2,493 to 5,575 s each on 4 vCPUs (AMD EPYC, Intel Xeon).", "r²SCAN relaxation in our DFT code, 127 runs (166 atoms): 112 to 939 s each on 16 vCPUs (AMD EPYC, Intel Xeon).", "HSE06 single point in our DFT code, 4 runs (166 atoms): 434 to 899 s each on 16 vCPUs (AMD EPYC, Intel Xeon)."]}